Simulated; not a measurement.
{"formula": "C7H13N3O5", "space_group": "P2_1", "property": "effective masses", "method": {"name": "r²SCAN+rVV10 without spin–orbit coupling or phonons, as the bare bands' conductivity masses, averaged over each edge's carriers at 300 K", "program": "The DFT code and BoltzTraP2 26.3.1"}, "notes": ["A carrier's mass is the harmonic mean over directions.", "The distance to the next band is the least at one k-point, among the states within 0.1 eV of the edge.", "A density-of-states mass gives the effective density of states at 300 K, and can lie under the conductivity mass where a band isn't parabolic.", "Values are capped at 50 mₑ. A heavier mass is only rough, and the interpolation's noise can make it far too light.", "Coordinates of k are in the reciprocal axes of the conventional cell.", "The remaining notes are on the crystal's structure and ground state.", "In a crystal of molecules, the gap in r²SCAN+rVV10 was typically 35 to 45% narrower than by G₀W₀ in our tests."], "structure": {"cell": {"a": 5.723, "b": 7.717, "c": 10.664, "beta": 101.33}, "sites": [["C", "2a", 0.0029, 0, 0.0955], ["C", "2a", 0.0554, 0.788, 0.6395], ["C", "2a", 0.0939, 0.1205, 0.2062], ["C", "2a", 0.1413, 0.2229, 0.4682], ["C", "2a", 0.1681, 0.0296, 0.7699], ["C", "2a", 0.2903, 0.039, 0.3067], ["C", "2a", 0.3587, 0.1712, 0.4146], ["H", "2a", 0.073, 0.1099, 0.511], ["H", "2a", 0.0605, 0.886, 0.3725], ["H", "2a", 0.0918, 0.3905, 0.8732], ["H", "2a", 0.0936, 0.1498, 0.7971], ["H", "2a", 0.1527, 0.9513, 0.057], ["H", "2a", 0.1634, 0.2391, 0.1702], ["H", "2a", 0.2223, 0.8057, 0.6054], ["H", "2a", 0.2287, 0.9504, 0.8548], ["H", "2a", 0.2779, 0.4466, 0.5346], ["H", "2a", 0.3191, 0.0565, 0.7234], ["H", "2a", 0.3897, 0.6948, 0.4313], ["H", "2a", 0.4247, 0.2874, 0.3731], ["H", "2a", 0.4467, 0.0133, 0.2646], ["O", "2a", 0.0186, 0.4449, 0.3166], ["O", "2a", 0.1081, 0.6619, 0.738], ["O", "2a", 0.1978, 0.3477, 0.5671], ["O", "2a", 0.2193, 0.8766, 0.35], ["O", "2a", 0.4604, 0.6008, 0.4883], ["N", "2a", 0.152, 0.5886, 1.012], ["N", "2a", 0.3411, 0.6474, 0.995], ["N", "2a", 0.479, 0.2105, 0.0049]], "relaxed_in": "r²SCAN+rVV10", "starting_structure": "a measured one from the Crystallography Open Database"}, "values": {"electron_mass_mₑ": 15, "electron_masses_by_direction_mₑ": {"along b": 6.6, "along a": 20, "normal to the ab plane": "over 50"}, "electron_density_of_states_mass_mₑ": 13, "effective_density_of_conduction_states_at_300_K_per_cm3": 1.2e+21, "conduction_bottom_at": "near k = (0.26, 0, −0.54)", "distance_to_the_next_conduction_band_eV": 0.0, "hole_mass_mₑ": 14, "hole_masses_by_direction_mₑ": {"at 12° from the normal to the ab plane": 8.9, "along b": 12, "at 12° from a": 41}, "hole_density_of_states_mass_mₑ": 9.7, "effective_density_of_valence_states_at_300_K_per_cm3": 7.5e+20, "valence_top_at": "zone-boundary point k = (0, 0, 0.5)", "distance_to_the_next_valence_band_eV": 0.0}, "ground_state": {"method": "r²SCAN+rVV10", "program": "dft", "energy_above_hull_meV_per_atom": 317, "magnetic_order": "none"}, "notes_on_the_results": {"notes": ["Electrons, whose edge lies at a point near k = (0.26, 0, −0.54): 6.62 mₑ along b, 20.2 along a and 420 normal to the ab plane, with a harmonic mean of 14.8. Their density-of-states mass, with all bands and valleys, is 13.5 mₑ. At the edge's own wavevector, the next band lies 0.18 eV higher. Among the states within 0.1 eV of the edge, that vertical distance falls to zero.", "The remaining notes are on the crystal's structure and ground state.", "Its volume ends 6% smaller than in the measured structure from which it began. The calculation leaves out thermal and zero-point expansion."], "on_the_method": {"known_error": "We have no test on crystals of molecules or on bands as narrow as its electrons' and holes', whose masses depend strongly on the functional, and whose real carriers often hop as small polarons."}}, "run_times": {"this_property": ["r²SCAN+rVV10 single point with band energies, 6 runs (56 atoms, 24 k-points): from 9 s (bands at 1 k-point) to 69 s (bands at 320 k-points) on 16 vCPUs, summing to 4.1 min.", "BoltzTraP2, band interpolation and Boltzmann transport (56 atoms, 7 bands, 377 irreducible k-points): 4 s on 4 vCPUs (AMD EPYC).", "Together these used 66 vCPU-minutes."]}}